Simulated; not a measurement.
{"formula": "CsTl2Sb", "space_group": "Cmcm", "property": "band gap", "method": {"name": "HSE06, without phonons or spin–orbit coupling, but for the values that name the coupling", "program": "dft", "known_error": "In our tests HSE06 closed several narrow gaps, of up to 0.3 eV, and an optical one of 0.75 eV. A zero can also be false where the real crystal has a lower symmetry."}, "caution": "The crystal's structure or ground state is in some doubt; see the notes after the results.", "structure": {"cell": {"a": 4.821, "b": 14.235, "c": 8.635}, "sites": [["Cs", "4c", 0, 0.0528, 0.25], ["Tl", "8f", 0, 0.3594, 0.0548], ["Sb", "4c", 0, 0.7692, 0.25]], "relaxed_in": "r²SCAN+rVV10", "starting_structure": "a guess, made by putting other elements into another crystal's structure, and relaxing or resizing it with learned potentials"}, "values": {"band_gap_eV": 0.0, "band_gap_with_spin_orbit_eV": 0.0}, "ground_state": {"method": "r²SCAN+rVV10", "program": "dft", "energy_above_hull_meV_per_atom": 0, "band_gap_eV": 0.0, "band_gap_with_spin_orbit_eV": 0.0, "magnetic_order": "none"}, "notes_on_the_results": {"notes": ["The valence and conduction bands overlap, by at least 0.50 eV.", "When HSE06 is made self-consistent with spin–orbit coupling, any gap is still under 0.05 eV.", "The remaining notes are on the crystal's structure and ground state.", "Learned potentials relaxed some other structures of this formula and put them higher, and DFT didn't calculate them, so one may still be lower.", "Spin–orbit coupling takes the ground state's density of states at the Fermi level from 0.11 to 0.14 per eV per atom."]}, "run_times": {"this_property": ["HSE06 single point with band energies (8 atoms, 48 k-points, bands at 6 k-points): 29 s on 16 vCPUs (Intel Xeon).", "HSE06+SOC single point with band energies (8 atoms, 48 k-points, bands at 2 k-points): 2.4 min on 32 vCPUs (Intel Xeon).", "Together these used 85 vCPU-minutes."]}}